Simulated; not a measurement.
{"material": "ZnO with Sn on 4.17% of the cation sites and compensating vacancies on 4.17% of the cation sites, stress-free", "series": ["ZnO with 2 X on cation sites and 2 cation vacancies, in a cell of 48 formula units, stress-free: the element X changes", "ZnO with n Sn on cation sites and n cation vacancies, in a cell of 48 formula units, stress-free: the number n changes"], "method": "Plane-wave PAW DFT in our DFT code, with static nuclei, in a neutral periodic cell of 48 formula units, Zn44Sn2O48. Structures were searched with the learned potential PET-MAD, which also proposed the steps, and relaxed on r²SCAN+rVV10's forces at the k-point (¼, ¼, ¼). Values in r²SCAN, PBEsol and LDA are each relaxed again in that functional, on its own lattice, and HSE06's are single points on the r²SCAN+rVV10 structures. Energies, gaps and charges are taken on four k-points that include Γ, after a search for lower electronic states, which also tries spin in the main method, and in the others if the gap is narrow. A gap is between the last filled and the first empty level there, a defect's included. The smooth cutoff is centred at 570 eV, or 510 eV in HSE06. The cell's size and c/a are free, and it keeps its hexagonal or cubic shape. The cations are in one fixed quasi-random arrangement. Coordinations are Hoppe's effective ones, with their weighted bond lengths. PET-MAD tried each compensating vacancy or guest anion on each site in turn, separately in each stress-free phase. The layered structure is the wurtzite's own cell, relaxed with each column's mean buckling held at zero, so it needn't be a minimum. Rock salt and zinc blende have a quasi-random arrangement of their own. Two cells' levels are lined up by the mean electrostatic potential at their O atoms. There is no vibrational, surface or interface energy.", "known_errors": ["The checks against measurements give mean differences, for r²SCAN+rVV10 unless another method is named. Our marks were set beforehand. A value's is in brackets, and changes between compositions or stresses have to be within 50% of their size, with 80% going the right way.", "The lattice constant a, against AlScN and GaScN films: 0.8% off on 13 values (mark 1%); the changes are 31% off; 9 of 9 go the right way. This met our marks.", "The ratio c/a, against AlScN, AlBN, GaScN and ZnMgO films: 0.9% off on 20 values (mark 1.5%); the changes are 33% off; 12 of 12 go the right way. This met our marks.", "The HSE06 gap, against AlScN, AlBN, AlYN and ZnMgO films: 12% off on 13 values (mark 10%); the changes are 39% off; 7 of 8 go the right way. This missed our marks.", "The dopant's share past which rock salt is lower than wurtzite, against where it first appears in films: 33% off on 4 values (mark 25%). This missed our marks. It's 49% against 35 to 40% in AlScN, 37% against 58% in ZnMgO, and 19% against 30% in AlCrN.", "Other dopants weren't checked, nor the effects of vacancies or strain.", "VASP's r²SCAN+rVV10 differs by 1% on 7 energies (of 339 meV per formula unit on average).", "In undoped crystals, on 33 energies (of 350 meV per formula unit on average), the differences from the RPA are 3% for r²SCAN+rVV10, 5% for r²SCAN, 9% for PBEsol, 6% for LDA and 4% for HSE06.", "A doped cell's stress-free phases are searched twice, the second time harder. So a lower form may remain.", "Another quasi-random arrangement of the dopants changed 36 energies between phases by 5% on average, and 27 meV per formula unit at most."], "energy_over_the_wurtzite_phase_meV_per_formula_unit": {"layered hexagonal (held flat)": {"r²SCAN+rVV10": 59.4, "r²SCAN": 68.6, "PBEsol": 73.1, "LDA": 73.9, "HSE06": 76.6, "methods_agree_on_the_sign": "yes"}, "rock salt": {"r²SCAN+rVV10": 70.7, "r²SCAN": 121.5, "PBEsol": 140.9, "LDA": 129.1, "HSE06": 174.4, "methods_agree_on_the_sign": "yes"}, "zinc blende": {"r²SCAN+rVV10": 26.7, "r²SCAN": 26.1, "PBEsol": 21.5, "LDA": 22.0, "HSE06": 30.0, "methods_agree_on_the_sign": "yes"}}, "lowest_of_these": {"r²SCAN+rVV10": "wurtzite", "r²SCAN": "wurtzite", "PBEsol": "wurtzite", "LDA": "wurtzite", "HSE06": "wurtzite"}, "changes": {"from": "ZnO, stress-free", "the layered hexagonal (held flat) phase's energy over the wurtzite phase's, in meV per formula unit": {"r²SCAN+rVV10": -48.2, "r²SCAN": -50.2, "PBEsol": -48.6, "LDA": -50.5, "HSE06": -54.6, "methods_agree_on_the_sign": "yes"}, "the rock salt phase's energy over the wurtzite phase's, in meV per formula unit": {"r²SCAN+rVV10": -81.0, "r²SCAN": -84.4, "PBEsol": -83.3, "LDA": -87.6, "HSE06": -89.0, "methods_agree_on_the_sign": "yes"}, "the zinc blende phase's energy over the wurtzite phase's, in meV per formula unit": {"r²SCAN+rVV10": 9.3, "r²SCAN": 8.1, "PBEsol": 7.5, "LDA": 8.8, "HSE06": 7.1, "methods_agree_on_the_sign": "yes"}, "the wurtzite phase's gap, in eV": {"r²SCAN+rVV10": -0.26, "r²SCAN": -0.28, "PBEsol": -0.26, "LDA": -0.28, "HSE06": -0.36, "methods_agree_on_the_sign": "yes"}, "the wurtzite phase's last filled and first empty levels, in eV": {"HSE06": [0.26, -0.1]}}, "phases": {"wurtzite": {"search": "PET-MAD relaxed 203 starts, of which 195 kept this phase, and r²SCAN+rVV10 refined 18.", "r²SCAN+rVV10": {"a_A": 3.256, "c_A": 5.114, "c_over_a": 1.57, "mean_u": 0.393, "least_and_most_buckling_of_a_column_A": [0.05, 0.62], "volume_per_cation_site_A3": 23.48, "by_element": {"Zn": {"coordination": 4.0, "bond_A": 1.965, "bader_charge_e": 1.29}, "Sn": {"coordination": 4.6, "bond_A": 2.023, "bader_charge_e": 2.43}, "O": {"coordination": 3.8, "bond_A": 1.969, "bader_charge_e": -1.28}}}, "r²SCAN": {"a_A": 3.266, "c_A": 5.139}, "PBEsol": {"a_A": 3.259, "c_A": 5.15}, "LDA": {"a_A": 3.217, "c_A": 5.085}, "gap_eV": {"r²SCAN+rVV10": 0.95, "r²SCAN": 0.98, "PBEsol": 0.46, "LDA": 0.53, "HSE06": 2.21}, "lowest_sites_found": [{"what": "cation vacancy", "bonded_sites": ["O", "O", "O", "O"], "nearest_dopant_A": 3.2, "nearest_vacancy_A": 6.1}, {"what": "cation vacancy", "bonded_sites": ["O", "O", "O", "O"], "nearest_dopant_A": 5.1, "nearest_vacancy_A": 6.1}]}, "layered hexagonal (held flat)": {"r²SCAN+rVV10": {"a_A": 3.417, "c_A": 4.474, "c_over_a": 1.309, "mean_u": 0.5, "least_and_most_buckling_of_a_column_A": [0.0, 0.0], "volume_per_cation_site_A3": 22.63, "by_element": {"Zn": {"coordination": 4.3, "bond_A": 2.015, "bader_charge_e": 1.31}, "Sn": {"coordination": 4.9, "bond_A": 2.012, "bader_charge_e": 2.46}, "O": {"coordination": 4.2, "bond_A": 2.015, "bader_charge_e": -1.3}}}, "r²SCAN": {"a_A": 3.424, "c_A": 4.501}, "PBEsol": {"a_A": 3.418, "c_A": 4.511}, "LDA": {"a_A": 3.378, "c_A": 4.448}, "gap_eV": {"r²SCAN+rVV10": 1.25, "r²SCAN": 1.3, "PBEsol": 0.76, "LDA": 0.86, "HSE06": 2.54}, "last_filled_and_first_empty_levels'_shifts_from_the_wurtzite_phase_eV": {"HSE06": [-0.26, 0.07]}}, "rock salt": {"search": "PET-MAD relaxed 171 starts, of which 171 kept this phase, and r²SCAN+rVV10 refined 18.", "r²SCAN+rVV10": {"a_A": 4.267, "volume_per_cation_site_A3": 19.42, "by_element": {"Zn": {"coordination": 5.9, "bond_A": 2.124, "bader_charge_e": 1.34}, "Sn": {"coordination": 6.0, "bond_A": 2.065, "bader_charge_e": 2.52}, "O": {"coordination": 5.7, "bond_A": 2.122, "bader_charge_e": -1.33}}}, "r²SCAN": {"a_A": 4.281}, "PBEsol": {"a_A": 4.279}, "LDA": {"a_A": 4.227}, "gap_eV": {"r²SCAN+rVV10": 1.52, "r²SCAN": 1.52, "PBEsol": 0.84, "LDA": 1.05, "HSE06": 2.73}, "last_filled_and_first_empty_levels'_shifts_from_the_wurtzite_phase_eV": {"HSE06": [-0.2, 0.32]}, "lowest_sites_found": [{"what": "cation vacancy", "bonded_sites": ["O", "O", "O", "O", "O", "O"], "nearest_dopant_A": 3.0, "nearest_vacancy_A": 5.2}, {"what": "cation vacancy", "bonded_sites": ["O", "O", "O", "O", "O", "O"], "nearest_dopant_A": 3.0, "nearest_vacancy_A": 5.2}]}, "zinc blende": {"search": "PET-MAD relaxed 171 starts, of which 171 kept this phase, and r²SCAN+rVV10 refined 16.", "r²SCAN+rVV10": {"a_A": 4.552, "volume_per_cation_site_A3": 23.57, "by_element": {"Sn": {"coordination": 3.9, "bond_A": 1.97, "bader_charge_e": 2.36}, "Zn": {"coordination": 4.0, "bond_A": 1.963, "bader_charge_e": 1.28}, "O": {"coordination": 3.8, "bond_A": 1.964, "bader_charge_e": -1.27}}}, "r²SCAN": {"a_A": 4.569}, "PBEsol": {"a_A": 4.563}, "LDA": {"a_A": 4.504}, "gap_eV": {"r²SCAN+rVV10": 0.72, "r²SCAN": 0.75, "PBEsol": 0.27, "LDA": 0.32, "HSE06": 1.94}, "last_filled_and_first_empty_levels'_shifts_from_the_wurtzite_phase_eV": {"HSE06": [0.14, -0.13]}, "lowest_sites_found": [{"what": "cation vacancy", "bonded_sites": ["O", "O", "O", "O"], "nearest_dopant_A": 3.2, "nearest_vacancy_A": 3.2}, {"what": "cation vacancy", "bonded_sites": ["O", "O", "O", "O"], "nearest_dopant_A": 3.2, "nearest_vacancy_A": 3.2}]}}, "r²SCAN+rVV10_structure_of_the_wurtzite_phase": {"cell_A": [[9.769, 0.0, 0.0], [0.0, 11.28, 0.0], [0.0, 0.0, 10.228]], "fractional_positions": {"Zn": "0.0013 0.0004 0.9964; 0.1669 0.2488 0.9990; 0.9980 0.1666 0.2503; 0.1628 0.4193 0.2516; 0.9976 0.0000 0.5081; 0.1633 0.2525 0.5066; 0.0008 0.1664 0.7527; 0.1679 0.4151 0.7538; 0.9997 0.4991 0.9999; 0.1665 0.7501 0.9952; 0.0023 0.6647 0.2542; 0.1538 0.9113 0.2420; 0.9995 0.4988 0.5042; 0.1651 0.7416 0.5114; 0.9957 0.6655 0.7491; 0.1749 0.9167 0.7530; 0.3411 0.9971 0.0314; 0.5005 0.2491 0.9966; 0.3308 0.1800 0.2420; 0.4954 0.4156 0.2528; 0.5077 0.2567 0.5084; 0.3343 0.1593 0.7545; 0.5005 0.4184 0.7500; 0.3325 0.5007 0.0034; 0.4912 0.7582 0.9929; 0.3255 0.6674 0.2556; 0.3328 0.4996 0.5028; 0.5068 0.7411 0.5120; 0.3389 0.6644 0.7507; 0.5035 0.9160 0.7442; 0.6645 0.0001 0.0042; 0.8321 0.2490 0.0025; 0.6631 0.1628 0.2496; 0.8354 0.4131 0.2532; 0.6755 0.0016 0.4996; 0.8346 0.2504 0.5008; 0.6693 0.1686 0.7508; 0.8325 0.4176 0.7489; 0.6661 0.4981 0.9862; 0.8373 0.7541 0.9856; 0.8285 0.9265 0.2517; 0.6685 0.5025 0.5082; 0.8314 0.7484 0.5077; 0.8327 0.9148 0.7476", "Sn": "0.3437 0.9952 0.4572; 0.6607 0.6733 0.2214", "O": "0.9979 0.0023 0.1901; 0.1611 0.2543 0.1928; 0.0029 0.1646 0.4443; 0.1664 0.4158 0.4446; 0.0068 0.0001 0.6984; 0.1703 0.2476 0.6976; 0.9996 0.1677 0.9451; 0.1671 0.4158 0.9465; 0.9965 0.5011 0.1934; 0.1625 0.7481 0.1900; 0.9999 0.6648 0.4451; 0.1641 0.9106 0.4432; 0.0029 0.4976 0.6959; 0.1678 0.7498 0.7009; 0.0003 0.6654 0.9442; 0.1759 0.9203 0.9493; 0.3207 0.0071 0.2345; 0.5004 0.2529 0.1911; 0.3366 0.1725 0.4430; 0.5003 0.4191 0.4440; 0.3329 0.0013 0.6647; 0.4969 0.2469 0.6984; 0.3331 0.1591 0.9501; 0.4973 0.4166 0.9450; 0.3307 0.5001 0.1967; 0.4842 0.7486 0.1915; 0.3332 0.6667 0.4471; 0.5144 0.9088 0.4535; 0.3315 0.4977 0.6945; 0.4916 0.7544 0.6957; 0.3317 0.6650 0.9443; 0.4951 0.9231 0.9400; 0.6717 0.0045 0.1900; 0.8319 0.2502 0.1954; 0.6663 0.1684 0.4443; 0.8340 0.4170 0.4442; 0.6692 0.0035 0.6929; 0.8374 0.2485 0.6927; 0.6669 0.1679 0.9426; 0.8337 0.4159 0.9442; 0.6662 0.4961 0.1961; 0.8400 0.7556 0.1967; 0.6686 0.6656 0.4232; 0.8385 0.9151 0.4436; 0.6664 0.4877 0.6924; 0.8428 0.7547 0.6920; 0.6661 0.6697 0.0093; 0.8339 0.9195 0.9414"}}, "run_times": ["one phase's search with PET-MAD, and its r²SCAN+rVV10 relaxations in our DFT code, 6 runs (94 atoms): 551 to 2,282 s each on 8 vCPUs (AMD EPYC 9755, Intel Xeon).", "one route's r²SCAN+rVV10 relaxations and elastic bands in our DFT code, with starts and steps from PET-MAD (94 atoms): 652 s on 8 vCPUs (AMD EPYC 9755).", "r²SCAN+rVV10 single points in our DFT code, with a search for lower electronic states and Bader charges (94 atoms): 758 s on 8 vCPUs (AMD EPYC 9755).", "the phases, bands and saddle relaxed again in r²SCAN, in our DFT code, with steps from PET-MAD (94 atoms): 904 s on 8 vCPUs (AMD EPYC 9755).", "r²SCAN single points in our DFT code, with a search for lower electronic states (94 atoms): 158 s on 8 vCPUs (AMD EPYC 9755).", "the phases, bands and saddle relaxed again in PBEsol, in our DFT code, with steps from PET-MAD (94 atoms): 717 s on 8 vCPUs (AMD EPYC 9755).", "PBEsol single points in our DFT code, with a search for lower electronic states (94 atoms): 322 s on 8 vCPUs (AMD EPYC 9755).", "the phases, bands and saddle relaxed again in LDA, in our DFT code, with steps from PET-MAD (94 atoms): 467 s on 8 vCPUs (AMD EPYC 9755).", "LDA single points in our DFT code, with a search for lower electronic states (94 atoms): 242 s on 8 vCPUs (AMD EPYC 9755).", "HSE06 single points in our DFT code, with a search for lower electronic states (94 atoms): 56 s on one H100."]}